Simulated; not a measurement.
{"formula": "YCu4Au3O12", "space_group": "Im-3", "property": "band gap and magnetic moments under pressure", "method": {"name": "r²SCAN, from cells of slightly less and more volume with the shape and atoms relaxed, at 0 K", "program": "dft", "known_error": "In our tests of r²SCAN on nine mostly stiff crystals without moments, the gap's dE/d ln V was on average 1.0 eV from the measured one and its dE/dP 7 meV per GPa, though a soft crystal's error per GPa can be many times that, and those tests say nothing of a magnet's slopes."}, "notes": ["The slopes leave out spin–orbit coupling, which can change them.", "The remaining notes are on the crystal's structure and ground state.", "r²SCAN can choose the wrong magnetic order, or give one to a crystal that really has none."], "caution": "Some of these results are doubtful; see the notes after them.", "structure": {"cell": {"a": 7.446}, "sites": [["Y", "2a", 0, 0, 0], ["Cu", "8c", 0.25, 0.25, 0.25], ["Au", "6b", 0, 0.5, 0.5], ["O", "24g", 0, 0.1732, 0.294]], "relaxed_in": "r²SCAN", "starting_structure": "a calculated one from the Alexandria database"}, "values": {"gap_slope_with_pressure_meV_per_GPa": 3.6, "gap_slope_with_log_volume_eV": -0.72, "least_direct_gap_slope_with_log_volume_eV": -1.68, "log_moment_slope_with_log_volume": 0.23, "hydrostatic_bulk_modulus_GPa": 200}, "ground_state": {"method": "r²SCAN", "program": "dft", "energy_above_hull_meV_per_atom": 0, "band_gap_eV": 0.57, "band_gap_with_spin_orbit_eV": 0.53, "magnetic_order": "antiferromagnetic"}, "notes_on_the_results": {"notes": ["With 2% less and more volume (steps of 0.02 in ln V), and the shape and atoms relaxed, in the same magnetic order, the pressure changes by +4.20 and −3.82 GPa, which is a bulk modulus of 200 GPa.", "The r²SCAN gap changes by +14 meV when squeezed and by −15 meV when stretched, so dE/d ln V is −0.72 eV and dE/dP is 3.6 meV per GPa.", "The least direct gap changes by +34 meV when squeezed and by −33 meV when stretched, so its dE/d ln V is −1.68 eV and its dE/dP is 8.4 meV per GPa.", "The integral of the spin density's size, which is 0.23 μB per atom, changes by −0.46% when squeezed and by +0.44% when stretched, so d ln m/d ln V is 0.23.", "A slope of under 1 eV in the volume is within the method's error, so even its sign is unsure.", "The remaining notes are on the crystal's structure and ground state.", "Without a U, the gap in r²SCAN of a compound with moments on an open d shell can be several times too narrow."]}, "run_times": {"this_property": ["r²SCAN relaxation in a fixed cell, 3 runs (40 atoms, 5×5×5 k-mesh, spin-polarised): from 27 s (1 step) to 50 s (3 steps) on 16 vCPUs (Intel Xeon), summing to 1.9 min.", "r²SCAN single point with band energies, 3 runs (40 atoms, 5×5×5 k-mesh, bands at 22 k-points, spin-polarised): 42 to 94 s each on 16 vCPUs (Intel Xeon), summing to 3.0 min.", "Together these used 79 vCPU-minutes."]}}